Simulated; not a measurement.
{"formula": "BiScS2", "space_group": "P1", "property": "relaxed structure and formation energy", "method": {"name": "r²SCAN+rVV10", "program": "our DFT code", "known_error": "On compounds with a large volume per atom in our tests, it missed measured formation enthalpies by 0.06 eV per atom and volumes by 1.7% on average. Its competing phases and elements may have used one too. Put on one zero, their energies agreed within 0.13 meV per atom in nine of ten, but about one magnetic run in fifty ended in another state."}, "notes": ["The hull is built from a list of measured and predicted phases of these elements, in the same method. Most of those were relaxed by a learned potential and then loosely by DFT, which in a few left the potential's cell as it was.", "In our tests the cohesive energies of 22 transition metals missed by 0.4 eV per atom on average, and a compound carries its elements' errors in proportion.", "Without spin–orbit coupling, which lowers free atoms of Tl, Pb, Bi and Po, the cohesive energy is too high.", "A label such as Bi1 counts that element's sites, in the structure's order.", "Our list of phases has no other structure of this formula, so none was compared.", "Without spin–orbit coupling, the gap in r²SCAN+rVV10 of a compound of Pb, Bi or Po can be far wider than the real one, as it is in PbTe and Bi₂Te₃.", "With spin–orbit coupling a gap in r²SCAN+rVV10 is usually too narrow, so it needn't be nearer the real one than the gap without."], "caution": "Some of these results are doubtful; see the notes after them.", "structure": {"cell": {"a": 3.888, "b": 6.368, "c": 8.165, "alpha": 93.1, "beta": 96.23, "gamma": 90.58}, "sites": [["Bi", "1a", 0, 0, 0], ["Bi", "1a", 0.4846, 0.6393, 0.0018], ["Sc", "1a", 0.1082, 0.4348, 0.4988], ["Sc", "1a", 0.6086, 0.9429, 0.505], ["S", "1a", 0.0673, 0.082, 0.3263], ["S", "1a", 0.1505, 0.7876, 0.6719], ["S", "1a", 0.5751, 0.594, 0.3259], ["S", "1a", 0.6464, 0.2917, 0.6642]], "relaxed_in": "r²SCAN+rVV10", "before_relaxation": {"source": "a calculated one from the Alexandria database", "space_group": "P1", "cell": {"a": 3.926, "b": 6.447, "c": 8.217, "alpha": 93.59, "beta": 96.78, "gamma": 90.4}, "sites": [["Bi", "1a", 0, 0, 0], ["Bi", "1a", 0.4864, 0.6416, 0.0011], ["Sc", "1a", 0.1139, 0.4389, 0.4987], ["Sc", "1a", 0.6149, 0.9475, 0.5063], ["S", "1a", 0.0704, 0.0845, 0.3288], ["S", "1a", 0.1603, 0.7928, 0.6725], ["S", "1a", 0.5781, 0.5979, 0.3277], ["S", "1a", 0.6563, 0.2981, 0.6628]]}}, "values": {"formation_energy_eV_per_atom": -1.425, "energy_above_hull_meV_per_atom": 54, "cohesive_energy_eV_per_atom": 4.65, "band_gap_eV": 0.35, "gap_is_direct": false, "least_direct_gap_eV": 0.81, "density_g_per_cm3": 5.26, "volume_Å3_per_atom": 25.08, "magnetic_order": "none", "formation_energy_with_spin_orbit_eV_per_atom": -1.408, "band_gap_with_spin_orbit_eV": 0.0, "states_at_fermi_level_with_spin_orbit_per_eV_per_atom": null, "dimensions_of_bonding": 3, "is_polar": true, "nearest_neighbours_Å": {"Sc–S": 2.51, "Bi–S": 2.66}, "neighbours": {"Bi1 and Bi2": "2 S (1 at 2.66 to 2.67 and 1 at 3.05 to 3.06 Å) and 2 Bi at 2.98 to 3.03 Å [1 more S at 3.56 Å]", "Sc1 and Sc2": "6 S at 2.51 to 2.64 Å and 6 Sc at 3.67 to 3.89 Å [ScS₆ octahedron, angles 83 to 99°]", "S1 and S3": "3 Sc at 2.58 to 2.64 Å and 1 Bi at 2.66 to 2.67 Å", "S2": "3 Sc (2 at 2.58 and 1 at 2.62 Å) and 2 Bi at 3.05 and 3.06 Å", "S4": "3 Sc (1 at 2.51, 1 at 2.55 and 1 at 2.57 Å)"}, "lowest_mixture_of_other_formulas": [{"formula": "Sc2S3", "space_group": "Fddd", "share_of_atoms": 0.625, "formation_energy_eV_per_atom": -2.215, "structure_is_from": "the Materials Project"}, {"formula": "Bi2S3", "space_group": "Pnma", "share_of_atoms": 0.208, "formation_energy_eV_per_atom": -0.454, "structure_is_from": "the Materials Project"}, {"formula": "Bi", "share_of_atoms": 0.167}], "energy_above_that_mixture_meV_per_atom": 54}, "notes_on_the_results": {"notes": ["DFT reaches this structure both by itself and after a learned potential has taken the relaxation's first steps. No distortion of lower symmetry was looked for, except any that an order of spins or orbitals brings, so the crystal may be unstable against one.", "The values with spin–orbit coupling rest on a further run, with no atom moved. All the others leave it out. In our tests on six compounds, our DFT code and VASP differed by 0.01 eV per atom on average in the coupling's effect on the formation energy. Its states at the Fermi level have no value with spin–orbit coupling, since the mesh of k-points doesn't resolve so few.", "With a gap as narrow as this crystal's, r²SCAN+rVV10 can put the wrong valley lowest, as it does in Ge.", "Through its 6 S, each Sc shares edges with 6 Sc. That count leaves out Bi.", "The formation energy is relative to rhombohedral Bi, hcp Sc (ferromagnetic in r²SCAN+rVV10, unlike the real metal; the moments lower that metal by about 40 meV per Sc atom) and orthorhombic S₈.", "No moments survive from a start with parallel spins.", "The band gap is indirect, from the zone-boundary point k = (0, 0.5, −0.5) to a point near k = (0.36, 0.01, −0.56). The least direct gap lies at the zone-boundary point k = (0, 0, 0.5). Here k is in the reciprocal axes of the conventional cell.", "With spin–orbit coupling any gap is at most 0.05 eV."]}, "run_times": {"relaxation_and_ground_state": ["The learned potential PET-MAD, first guess at the structure, which DFT may not use (8 atoms): 17 s on 4 vCPUs (AMD EPYC).", "Our DFT code, r²SCAN+rVV10 single point, 3 runs (8 atoms): from 13 s (64 k-points) to 24 s (48 k-points, spin-polarised) on 4 vCPUs (AMD EPYC), summing to 59 s.", "Our DFT code, r²SCAN+rVV10 single point, 2 runs (8 atoms, 240 k-points): 11 to 12 s each on 16 vCPUs (AMD EPYC).", "Our DFT code, r²SCAN+rVV10 relaxation, 5 runs (8 atoms): from 8 s (48 k-points, 5 steps) to 33 s (192 k-points, 10 steps) on 16 vCPUs (AMD EPYC), summing to 95 s.", "Our DFT code, r²SCAN+rVV10 single point with band energies, 3 runs (8 atoms, 108 k-points): from 8 s (bands at 82 k-points) to 18 s (bands at 336 k-points) on 16 vCPUs (AMD EPYC), summing to 34 s.", "Our DFT code, r²SCAN+rVV10+SOC single point with band energies (8 atoms, 64 k-points, bands at 14 k-points): 19 s on 16 vCPUs (AMD EPYC).", "Our DFT code, r²SCAN+rVV10+SOC single point with density of states (8 atoms, 96 k-points, 768-point k-mesh for the density of states): 2.5 min on 16 vCPUs (AMD EPYC).", "Together these used 91 vCPU-minutes."]}}